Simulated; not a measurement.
{"step": "SiBr2I2* → SiBrI2* + Br*", "face": "hexagonal MoSi₂(10-11)", "about": "Part of a network of reactions for the thermal atomic layer deposition of MoSi2 on itself. The slab was cut from the crystal at rev-vdW-DF2's lattice (a = 4.612, c = 6.600 Å), and is 6.8 Å thick, with its lowest 45% of atoms held and Si outermost. In rev-vdW-DF2 it had the lowest surface energy, by only 0.7%, of 24 endings of 6 low-index faces that aren't polar, each in its smallest cell, at chemical potentials midway between those of the film's equilibria with its two neighbouring solids. In rev-vdW-DF2's tests of this slab with Cl, CO and an adatom, a finer k-mesh than the energies' moved an energy of adsorption by up to 0.02 eV (1.5%), a wider cell (where the site was the same) by 0.02 eV (1.3%), and more held layers by 0.03 eV (2.0%), where the percentages are of those energies' mean size. The solid MoSi2 of a cycle's reactions is the usual form, against which this one's static energy is +0.028 eV an atom in rev-vdW-DF2. The film is taken to be this form of the crystal, though it may grow in another, or be amorphous.", "method": "Plane-wave PAW DFT in our DFT code. rev-vdW-DF2 made the structures and vibrations, from starts that learned potentials proposed, and r²SCAN+rVV10, optB88-vdW and RPBE are single points on those structures. optB88-vdW is close kin to rev-vdW-DF2, so their agreement shows little, and RPBE has no dispersion, so it binds large fragments too weakly. A star marks what is adsorbed. Each fragment is alone in its cell on a clean face, where a film that grows is crowded and rough. Energies are electronic, with no zero-point energy unless they say so. The slab is Mo18Si42, with its lowest 27 atoms held, in a cell of 1.07 nm² by 25 Å, with a dipole correction. Its k-mesh is 2×2 shifted for structures and 3×3 for energies, which are extrapolated from a Gaussian smearing of 0.2 eV. Each energy had a search for lower electronic states. rev-vdW-DF2's also tested for a magnet, and the other methods have spin only where it found one. Wavenumbers are with the slab held still, so by the reduced mass the stretch of a bond to one of its atoms is too low, by up to about half where that atom is much the lighter. Reactants and products are each at their lowest found, and apart, from runs that aren't among those timed here. For a metal complex that any cycle doses, a whole silane, H2, O2, O3 and N2O, that is only among the forms in which it lands from the gas. Free molecules and solids were relaxed in rev-vdW-DF2 too, in cells and meshes of their own, and each method has one cutoff for them and the slab. Atoms count as bonded within 1.22 times the sum of their covalent radii plus 0.1 Å, and hollows of different stacking aren't told apart.", "search": "The learned potential PET-MAD began 18 scans and 40 guesses with the bonds half made, and refined the lowest, which it also tried at 24 other places. Another learned potential climbed from 32 copies of the lowest tops. DFT tried 3 of the lowest paths, and a lower one may exist. Moves between sites and conformers are taken to be faster than the step. One calculator jumped between all these structures, which is the likely cause of any warning on its trajectory's energy.", "known_errors": ["Against 15 barriers of small molecules on Ru, Rh, Ir and NiAl, derived from measurements (three are those of functionals that match molecular beams, one of them RPBE), the mean absolute error was 0.41 eV (46% of the mean size) in rev-vdW-DF2, 0.50 (55%) in r²SCAN+rVV10, 0.35 (39%) in optB88-vdW and 0.16 (18%) in RPBE. On average rev-vdW-DF2 put the 7 from the gas 0.56 eV (77%) too low, the 5 splittings on the surface 0.29 eV (31%) too low and the 3 recombinations 0.28 eV (22%) too high. In rev-vdW-DF2, 29 differences between them of over 0.2 eV (0.87 on average) were 58% off, and 86% had the right sign. So rev-vdW-DF2 missed our pass mark (0.2 eV and 25%, with differences under 50% off and 85% right in sign). RPBE met it. Trends between faces are barely tested. No measured case had a halogen, a precursor or a large ligand, or was on Mo or a silicide.", "A random 162 steps were searched again on PET-MAD alone, about three times as hard and from another seed. In rev-vdW-DF2 its top was over 0.1 eV lower (about 14% of a typical barrier) in 24, and that much higher in 11. Only 10 of the lower ones were converged saddles that lead to the products, and those were at most 0.5 eV lower.", "As a test of the program alone, VASP made r²SCAN+rVV10 single points on the same structures for 1099 steps of smaller fragments without spin. Its barriers differed from our DFT code's by a mean 0.004 eV (0.6% of their mean size), and by at most 0.03."], "outcome": "The top is a saddle that was converged on DFT's forces, with a negative curvature along its mode. DFT relaxations from its two sides gave the structures before and after it. Those could stop at 0.05 eV/Å, so either may be a shelf and no true minimum.", "top_above_the_reactants_eV": {"rev-vdW-DF2": 0.45, "r²SCAN+rVV10": 0.57, "optB88-vdW": 0.45, "RPBE": 0.78, "range": "0.33 eV, 59% of their mean size (0.12 eV without RPBE)"}, "top_above_the_free_molecule_eV": {"rev-vdW-DF2": -0.23, "r²SCAN+rVV10": -0.12, "optB88-vdW": -0.36, "RPBE": 1.08, "range": "1.44 eV, 322% of their mean size (0.24 eV without RPBE)", "signs": "differ, but only by RPBE's"}, "reaction_energy_eV": {"rev-vdW-DF2": -1.35, "r²SCAN+rVV10": -1.52, "optB88-vdW": -1.27, "RPBE": -0.66, "range": "0.86 eV, 72% of their mean size (0.25 eV without RPBE)", "signs": "agree"}, "rates": {"about": "By transition-state theory, at kT/h over the highest in free energy of the top and the two sides, with no tunnelling, diffusion or count of equivalent paths. Where two fragments meet, a constant is per site, and is to be multiplied by both coverages. The adsorbate's atoms vibrate harmonically on a rigid slab, with imaginary modes and those under 50 cm⁻¹ raised to that, which understates the entropy of what is loosely bound.", "°C": [200, 300, 400], "forward": {"rev-vdW-DF2_zero_point_change_to_the_top_eV": -0.03, "rev-vdW-DF2_prefactor_over_the_top_at_300_°C_per_s": "5.6e+12", "log10_rate_constant_per_s": {"rev-vdW-DF2": [8.2, 9.0, 9.6], "r²SCAN+rVV10": [6.9, 8.0, 8.7], "optB88-vdW": [8.2, 9.0, 9.6], "RPBE": [4.7, 6.2, 7.2], "range": [3.5, 2.8, 2.4], "range_without_RPBE": [1.3, 1.0, 0.9]}}, "backward": {"rev-vdW-DF2_zero_point_change_to_the_top_eV": -0.01, "rev-vdW-DF2_prefactor_over_the_top_at_300_°C_per_s": "1.2e+13", "log10_rate_constant_per_s": {"rev-vdW-DF2": [-6.0, -2.7, -0.3], "r²SCAN+rVV10": [-9.0, -5.1, -2.4], "optB88-vdW": [-5.1, -1.9, 0.3], "RPBE": [-2.1, 0.6, 2.4], "range": [6.9, 5.7, 4.8], "range_without_RPBE": [3.9, 3.2, 2.7]}}, "from_the_gas": {"about": "Of an ideal gas that is trapped at every collision, and then either leaves or takes this step, on 15 sites a nm².", "collisions_per_site_and_s_at_10_Pa": [3800.0, 3500.0, 3200.0], "log10_chance_per_collision": {"rev-vdW-DF2": [-2.8, -3.1, -3.2], "r²SCAN+rVV10": [-4.1, -4.1, -4.1], "optB88-vdW": [-1.5, -2.0, -2.3], "RPBE": [-16.8, -14.6, -13.0], "range": [15.3, 12.6, 10.7], "range_without_RPBE": [2.6, 2.1, 1.8]}}}, "in_rev-vdW-DF2": {"apart": {"SiBr2I2*": "no bond to the slab", "Br*": "Br to 1 Mo and 1 Si", "SiBrI2*": "Si to 1 Si; I to 1 Mo and 1 Si"}, "along_the_path": {"before": {"eV_against_the_top_on_the_structures_mesh": -0.02, "parting_Si2–Br3_Å": 2.37, "bonded": "Br to 1 Mo and 1 Si"}, "top": {"eV_against_the_top_on_the_structures_mesh": 0.0, "parting_Si2–Br3_Å": 2.58, "bonded": "Br to 1 Mo and 1 Si"}, "after": {"eV_against_the_top_on_the_structures_mesh": -1.41, "parting_Si2–Br3_Å": 3.63, "bonded": "Si to 1 Si; Br to 1 Mo and 1 Si"}}, "at_the_top": {"bonds_to_the_slab_Å": {"Br3–Si(s)": [2.63], "Br3–Mo(s)": [2.81]}, "own_bonds_Å": {"Br1–Si2": 2.25, "Si2–Br3": 2.58, "Si2–I4": 2.52, "Si2–I5": 2.5}, "bader_charge_e": -0.38, "bader_charges_e": {"Br1": -0.6, "Si2": 1.38, "Br3": -0.45, "I4": -0.34, "I5": -0.37}, "work_function_eV": {"clean": 5.07, "with_it": 5.11}, "d_band_centre_of_the_bonded_atoms_when_clean_eV": -0.1, "largest_move_of_a_slab_atom_Å": 0.88, "wavenumbers_cm-1": "15i 11 19 21 30 40 59 63 77 85 106 114 277 343 405", "structure_Å": "Br1 0.00 0.00 5.01; Si2 0.85 -0.74 3.07; Br3 -1.13 -0.54 1.42; I4 3.02 0.47 2.63; I5 1.23 -3.20 3.24; Mo(s) -0.45 0.33 -1.17; Si(s) -3.36 -1.26 0.23"}}, "notes": ["SiBr2I2* is taken as it lands from the gas, with no full bond from its Si to the slab. A form with one may be much lower, and may be the one in which it lands on another face.", "In RPBE the reactant lies above the free molecule at this structure, so that method's rates here mean little."], "doubts": ["Some of these results are doubtful; see the notes after them."], "notes_on_the_results": {"doubts": ["Br* moves an atom of the slab by 0.8 Å, so it doesn't simply lie on the face as that was cut.", "SiBrI2* moves an atom of the slab by 1.08 Å, so it doesn't simply lie on the face as that was cut.", "The top moves an atom of the slab by 0.88 Å, so it doesn't simply lie on the face as that was cut."]}, "run_times": ["a search for a fragment's poses with the learned potential PET-MAD (65 atoms): 293 s on 16 vCPUs (AMD EPYC).", "a search for a step's saddles with the learned potential PET-MAD (65 atoms): 1,573 s on 16 vCPUs (AMD EPYC).", "rev-vdW-DF2 search for a saddle and its ends in our DFT code, with the learned potential PET-MAD choosing the steps (65 atoms): 628 s on 16 vCPUs (AMD EPYC).", "rev-vdW-DF2 relaxation of a slab in our DFT code (60 atoms): 35 s on 16 vCPUs (Intel Xeon).", "rev-vdW-DF2 single point on a slab in our DFT code, with a search for lower electronic states, 3 runs (60 to 65 atoms): 21 to 180 s each on 16 vCPUs (AMD EPYC, Intel Xeon).", "r²SCAN+rVV10 single point on a slab in our DFT code, with a search for lower electronic states, 2 runs (60 to 65 atoms): 94 to 171 s each on 16 vCPUs (Intel Xeon).", "optB88-vdW single point on a slab in our DFT code, with a search for lower electronic states, 2 runs (60 to 65 atoms): 26 to 38 s each on 16 vCPUs (AMD EPYC, Intel Xeon).", "RPBE single point on a slab in our DFT code, with a search for lower electronic states, 2 runs (60 to 65 atoms): 33 to 39 s each on 16 vCPUs (AMD EPYC, Intel Xeon).", "searches for saddles and their ends with a learned potential, and not DFT (65 atoms): 18 s on one shared H100.", "rev-vdW-DF2 force constants of an adsorbate by finite differences in our DFT code (65 atoms): 293 s on 16 vCPUs (AMD EPYC)."]}